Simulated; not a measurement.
{"formula": "Ag2CdSiTe4", "space_group": "I-42m", "property": "point defect", "of": {"defect": "Te vacancy"}, "method": {"name": "HSE06 supercell at one k-point, with the atoms held where r²SCAN+rVV10 left them after a search in PBEsol, and corrected for its size", "program": "VASP 6.6.1, with our DFT code for the band gap and the permittivities, and pydefect 0.10.1 for the correction", "known_error": "Seven anion vacancies' levels were 0.5 eV from measured ones on average."}, "notes": ["Charges from +2 to −2 were calculated, in a supercell of 48 atoms whose images lie 11.7 Å apart. There, at one mean-value k-point, away from Γ, VASP relaxed 13 defect structures with PBEsol, and then, with r²SCAN+rVV10, the best at each charge that the defect held. A relaxation stops, often at its first step in the second functional, once it is predicted to gain under 4 meV more in the first or 8 meV in the second, and that gain is counted. One that runs out of steps may have up to 50 meV left. The size correction (after Kumagai and Oba) uses a static permittivity of 11.0 to 12.1 by axis.", "Only the nearest neighbours are listed, so longer bonds may be left out.", "The remaining notes are on the crystal's structure and ground state.", "r²SCAN+rVV10 puts Cu's and Ag's filled d levels too high, so such a compound's gap is typically 0.6 to 1.1 eV too narrow, and can close.", "With spin–orbit coupling a gap in r²SCAN+rVV10 is usually too narrow, so it needn't be nearer the real one than the gap without."], "caution": "Some of these results are doubtful; see the notes after them.", "structure": {"cell": {"a": 6.269, "c": 12.613}, "sites": [["Ag", "4d", 0, 0.5, 0.25], ["Cd", "2a", 0, 0, 0], ["Si", "2b", 0, 0, 0.5], ["Te", "8i", 0.2276, 0.2276, 0.3785]], "relaxed_in": "r²SCAN+rVV10", "starting_structure": "a calculated one, made by putting other elements into a structure from the Materials Project or the Crystallography Open Database and relaxing it with the learned potential PET-OMat"}, "values": {"host_band_gap_eV": 1.11, "stable_charges": null, "transition_levels": [{"charges": "+2/0", "above_valence_band_eV": null, "below_conduction_band_eV": null}, {"charges": "0/-1", "above_valence_band_eV": null, "below_conduction_band_eV": null}, {"charges": "-1/-2", "above_valence_band_eV": null, "below_conduction_band_eV": null}]}, "ground_state": {"method": "r²SCAN+rVV10", "program": "our DFT code", "energy_above_hull_meV_per_atom": 13, "magnetic_order": "none"}, "notes_on_the_results": {"notes": ["VASP then ran HSE06 on five of the defect's structures and on the perfect cell, with the atoms held. Those are the states that were stable in r²SCAN or might become so, and the hybrid hasn't tested any other charge. The valence-band top is the perfect cell's highest level, moved by r²SCAN's step from its k-point to the true top, and the gap of 1.1 eV is HSE06's by our DFT code. These values leave out spin–orbit coupling, which narrows the ground state's gap by 0.19 eV.", "The study in r²SCAN has these doubts. A separate search, for the crystal's neutral vacancies, which our DFT code relaxed from a learned potential's guesses, found this defect lower, with a formation energy at the valence-band top of 1.81 eV at a charge of 0. So which charges are stable isn't settled, nor is any level or energy that this undercuts. The hybrid ran only on its structures, so a level beside a charge of +2, 0 and −1 isn't settled here either.", "As the Fermi level rises through the gap, the defect's charge seems to go from +2 to 0, then −1, then −2. (+2/0) isn't settled, and came out 0.25 eV above the valence-band top and 0.86 eV below the conduction-band bottom. It takes more than one electron at once (negative U), and there the charge +1 lies 0.17 eV higher. (0/−1) isn't settled, and came out 0.75 eV above the valence-band top and 0.36 eV below the conduction-band bottom. (−1/−2) isn't settled, and came out 0.96 eV above the valence-band top and 0.15 eV below the conduction-band bottom.", "Counting from the valence-band top, the study from r²SCAN+rVV10's energies, in the same gap, has (+2/0) at 0.18 eV; (0/−1) at 0.28 eV; (−1/−2) at 0.91 eV. Not all of that study's levels are settled.", "At a charge of +2, its nearest Si (at first 2.53 Å away) moves about 0.7 Å outwards, its 2 nearest Ag (at first 2.75 Å away) move about 0.7 Å outwards, and its nearest Cd (at first 2.86 Å away) moves about 0.75 Å outwards. At a charge of 0, its nearest Si (at first 2.53 Å away) moves about 0.5 Å inwards, its 2 nearest Ag (at first 2.75 Å away) move about 0.65 Å outwards, and its nearest Cd (at first 2.86 Å away) moves about 0.7 Å outwards. At a charge of −1, with one unpaired electron and 62% of the atoms' spin on one Si, two Ag, one Cd and two Te, one Ag atom nearby moves 2.1 Å towards the site, and then has 1 Si at 2.49 Å, 1 Ag at 2.77 Å, 1 Cd at 2.80 Å and 1 Te at 2.99 Å, while one other Ag atom moves 1.4 Å towards the site. At a charge of −2, one Ag atom nearby moves 2.1 Å towards the site, and then has 1 Si at 2.47 Å, 1 Cd at 2.73 Å, 1 Ag at 2.75 Å and 1 Te at 3.00 Å, while one other Ag atom moves 1.4 Å.", "That near the valence-band top, and at so high a charge, (+2/0) may not lie in the gap at all, given the error of the correction for the cell's size. That near the conduction-band bottom, and at so high a charge, (−1/−2) may not lie in the gap at all, given the error of the correction for the cell's size."]}, "run_times": {"this_property": ["Our DFT code, r²SCAN single point, 2 runs (8 atoms): 8 s (36 k-points) and 8 s (147 k-points) on 4 vCPUs (AMD EPYC).", "Our DFT code, r²SCAN single point with band energies, 5 runs (8 atoms): from 7 s (5×5×5 k-mesh, bands at 11 k-points) to 16 s (5×5×5 k-mesh, bands at 61 k-points) on 4 vCPUs, summing to 55 s.", "Our DFT code, HSE06 single point with band energies (8 atoms, 75 k-points, bands at 2 k-points): 79 s on 16 vCPUs (AMD EPYC).", "Our DFT code, HSE06 single point (8 atoms, 75 k-points): 25 s on 16 vCPUs (Intel Xeon 6975P-C).", "Our DFT code, r²SCAN DFPT Γ-point phonons, permittivity and Born charges with their ground state (8 atoms, 147 k-points, further k-points of its own for the field's response): 4.5 min on 4 vCPUs (Intel Xeon 6975P-C).", "pydefect, finite-size charge corrections, 18 runs: 2 to 3 s each on 4 vCPUs, summing to 44 s.", "Its runs, timed or not, include those on the perfect crystal, and the semilocal search for the defect's structures."]}}